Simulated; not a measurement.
{"formula": "Cd2BeO3", "space_group": "Cmc2_1", "property": "Raman spectrum", "method": {"name": "harmonic modes at Γ, from force constants, Born charges and Raman tensors by perturbation theory in r²SCAN, with Placzek's formula for a powder's areas at 532 nm and 300 K, off resonance", "program": "The DFT code, with our own scripts for the modes, their symmetries and their areas", "known_error": "In our tests on 40 insulators, half of 110 measured Raman lines were met within 1.4%, and nine in ten within 7%; the line of largest area was the one that is measured strongest in 8 of 10 crystals (whose spectra we took from memory), and no efficiency was set against a measured one."}, "notes": ["Strongest means of largest area. Widths aren't calculated, and a narrow line may stand taller.", "Only a few kinds of bond are examined in naming a mode's motion, so it may also stretch others.", "The remaining notes are on the crystal's structure and ground state.", "The gap of an oxide of Zn, Cd, In or tetravalent Sn in r²SCAN is often half the real one."], "caution": "Some of these results are doubtful; see the notes after them.", "structure": {"cell": {"a": 10.066, "b": 5.78, "c": 4.972}, "sites": [["Cd", "8b", 0.1554, 0.186, 0], ["Be", "4a", 0, 0.3484, 0.4795], ["O", "4a", 0, 0.4127, 0.1562], ["O", "8b", 0.1367, 0.1936, 0.5453]], "relaxed_in": "r²SCAN", "starting_structure": "a calculated one from the Alexandria database"}, "values": {"lines_allowed_by_symmetry": 33, "strongest_line_cm-1": 543, "strongest_line_percent_of_area": 33, "strongest_line_efficiency_1e-9_per_cm_per_sr": 260, "total_efficiency_1e-9_per_cm_per_sr": 780, "lines": [{"frequency_cm-1": 77, "symmetry": "A2", "area_percent_of_strongest": 8, "kinetic_energy_and_motion": "Cd 91%"}, {"frequency_cm-1": 90, "symmetry": "A1", "area_percent_of_strongest": 6, "kinetic_energy_and_motion": "Cd 87%"}, {"frequency_cm-1": 103, "symmetry": "B1", "area_percent_of_strongest": 4, "kinetic_energy_and_motion": "Cd 97%"}, {"frequency_cm-1": 112, "symmetry": "A2", "area_percent_of_strongest": "<1", "kinetic_energy_and_motion": "Cd 96%"}, {"frequency_cm-1": 121, "symmetry": "B2", "area_percent_of_strongest": "<1", "kinetic_energy_and_motion": "Cd 92%"}, {"frequency_cm-1": 124, "symmetry": "A2", "area_percent_of_strongest": 3, "kinetic_energy_and_motion": "Cd 96%"}, {"frequency_cm-1": 138, "symmetry": "B2", "area_percent_of_strongest": 1, "kinetic_energy_and_motion": "Cd 96%"}, {"frequency_cm-1": 145, "symmetry": "A1", "area_percent_of_strongest": 9, "kinetic_energy_and_motion": "Cd 94%"}, {"frequency_cm-1": 152, "symmetry": "B1", "area_percent_of_strongest": "<1", "kinetic_energy_and_motion": "Cd 98%"}, {"frequency_cm-1": 218, "symmetry": "A1", "area_percent_of_strongest": 1, "kinetic_energy_and_motion": "O 68%, Cd 22%"}, {"frequency_cm-1": 292, "symmetry": "B1", "area_percent_of_strongest": "<1", "kinetic_energy_and_motion": "O 68%, Cd 19%"}, {"frequency_cm-1": 292, "symmetry": "B2", "area_percent_of_strongest": "<1", "kinetic_energy_and_motion": "O 65%, Cd 21%"}, {"frequency_cm-1": 306, "symmetry": "A2", "area_percent_of_strongest": 2, "kinetic_energy_and_motion": "O 90%"}, {"frequency_cm-1": 334, "symmetry": "B1", "area_percent_of_strongest": 8, "kinetic_energy_and_motion": "O 97%"}, {"frequency_cm-1": 355, "symmetry": "A1", "area_percent_of_strongest": 10, "kinetic_energy_and_motion": "O 82%"}, {"frequency_cm-1": 368, "symmetry": "B2", "area_percent_of_strongest": 4, "kinetic_energy_and_motion": "O 93%"}, {"frequency_cm-1": 372, "symmetry": "A2", "area_percent_of_strongest": "<1", "kinetic_energy_and_motion": "O 87%"}, {"frequency_cm-1": 403, "symmetry": "B1", "area_percent_of_strongest": 2, "kinetic_energy_and_motion": "O 98%"}, {"frequency_cm-1": 419, "symmetry": "A1", "area_percent_of_strongest": 26, "kinetic_energy_and_motion": "O 87%"}, {"frequency_cm-1": 440, "symmetry": "A2", "area_percent_of_strongest": 12, "kinetic_energy_and_motion": "O 96%"}, {"frequency_cm-1": 449, "symmetry": "B2", "area_percent_of_strongest": "<1", "kinetic_energy_and_motion": "O 93%"}, {"frequency_cm-1": 457, "symmetry": "A2", "area_percent_of_strongest": 10, "kinetic_energy_and_motion": "O 93%"}, {"frequency_cm-1": 525, "symmetry": "A1", "area_percent_of_strongest": 21, "kinetic_energy_and_motion": "O 86%"}, {"frequency_cm-1": 535, "symmetry": "B1", "area_percent_of_strongest": "<1", "kinetic_energy_and_motion": "O 98%"}, {"frequency_cm-1": 543, "symmetry": "A1", "area_percent_of_strongest": 100, "kinetic_energy_and_motion": "O 85%"}, {"frequency_cm-1": 544, "symmetry": "B2", "area_percent_of_strongest": 15, "kinetic_energy_and_motion": "O 98%"}, {"frequency_cm-1": 605, "symmetry": "B2", "area_percent_of_strongest": 1, "kinetic_energy_and_motion": "O 63%, Be 37%; stretches Be–O"}, {"frequency_cm-1": 631, "symmetry": "A2", "area_percent_of_strongest": 29, "kinetic_energy_and_motion": "Be 84%, O 16%; stretches Be–O"}, {"frequency_cm-1": 640, "symmetry": "B1", "area_percent_of_strongest": "<1", "kinetic_energy_and_motion": "Be 83%, O 17%; stretches Be–O"}, {"frequency_cm-1": 691, "symmetry": "A1", "area_percent_of_strongest": 14, "kinetic_energy_and_motion": "Be 79%, O 20%; stretches Be–O"}, {"frequency_cm-1": 695, "symmetry": "B2", "area_percent_of_strongest": 7, "kinetic_energy_and_motion": "Be 70%, O 30%; stretches Be–O"}, {"frequency_cm-1": 726, "symmetry": "A1", "area_percent_of_strongest": 3, "kinetic_energy_and_motion": "Be 64%, O 36%; stretches Be–O"}, {"frequency_cm-1": 757, "symmetry": "B2", "area_percent_of_strongest": 5, "kinetic_energy_and_motion": "Be 68%, O 32%; stretches Be–O"}], "optical_modes_by_where_symmetry_allows_them": {"Raman": "8A2", "Raman and infrared": "9A1 + 7B1 + 9B2"}, "mean_electronic_permittivity": 4.53}, "ground_state": {"method": "r²SCAN", "program": "dft", "energy_above_hull_meV_per_atom": 82, "magnetic_order": "none"}, "notes_on_the_results": {"notes": ["In the vibration at 543 cm⁻¹, with the largest move of an atom taken as 0.1 Å, the first-order changes of length include +0.03 to +0.09 Å for Be–O (1.64 to 1.67 Å long, and changing most at 1.64) and −0.07 to 0.00 Å for Cd–O (2.18 to 2.27 Å long, and changing most at 2.18).", "For the three strongest lines, the sites with at least 15% of the kinetic energy are: O2 (48%) and O1 (37%) in the A1 line at 543 cm⁻¹; Be (84%) and O2 (16%) in the A2 line at 631 cm⁻¹; O2 (65%) and O1 (23%) in the A1 line at 419 cm⁻¹. An element's sites are numbered in the structure's order.", "With a least direct gap of only 1.44 eV in r²SCAN, the Raman strengths are rough, and in our test a gap of 1.2 eV gave ZnO the wrong strongest line. They grow fast as a gap narrows, so any error in the gap shows in them, and a laser of 2.33 eV that is near the real gap, or above it, gives other strengths, by resonance.", "Polar modes are given at their transverse frequencies, with only the Raman area that is scattered within about 15 cm⁻¹ of those. Their longitudinal and oblique waves scatter at other frequencies, up to 823 cm⁻¹, and are left out of the lines, the total and the shares.", "A separate calculation of its harmonic spectrum, by frozen waves, found no imaginary mode at its own wavevectors."]}, "run_times": {"this_property": ["r²SCAN DFPT Γ-point phonons, permittivity and Born charges with their ground state (12 atoms, 160 k-points, further k-points of its own for the field's response): 1.7 min on 16 vCPUs (AMD EPYC).", "r²SCAN DFPT Raman tensors and χ⁽²⁾ with their ground state (12 atoms, 80 k-points, 891-point k-mesh for the density and further k-points of its own for the field's response): 7.7 min on 16 vCPUs (AMD EPYC).", "Together these used 2.5 vCPU-hours."]}}